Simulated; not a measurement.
{"formula": "HgTaSe2", "space_group": "P-6m2", "property": "band gap", "method": {"name": "HSE06, without phonons or spin–orbit coupling", "program": "dft", "known_error": "In our tests HSE06 left no gap in two magnets that are measured to have one of about 1 eV or more."}, "notes": ["The calculation keeps the crystal's symmetry, so it could miss a gap that needs orbitals or charges to order, or atoms to pair.", "Spin–orbit coupling, which is left out, can open a gap in a partly filled 4d or 5d shell.", "An atomic sphere holds only a third to three quarters of a 4d or 5d ion's spin.", "The remaining notes are on the crystal's structure and ground state.", "The magnetic orders were compared without spin–orbit coupling, which is strong on Ta, and can change which is lowest."], "caution": "The crystal's structure or ground state is in some doubt; see the notes after the results.", "structure": {"cell": {"a": 3.42, "c": 9.962}, "sites": [["Hg", "1a", 0, 0, 0], ["Ta", "1d", "1/3", "2/3", 0.5], ["Se", "2g", 0, 0, 0.3319]], "relaxed_in": "r²SCAN+rVV10", "starting_structure": "a calculated one, made by putting other elements into a structure from the Materials Project or the Crystallography Open Database and relaxing it with the learned potential PET-OMat"}, "values": {"band_gap_eV": 0.0, "sizes_of_the_largest_moments_within_atomic_spheres_μB": {"Ta": 0.43}}, "ground_state": {"method": "r²SCAN+rVV10", "program": "dft", "energy_above_hull_meV_per_atom": 57, "band_gap_eV": 0.0, "band_gap_with_spin_orbit_eV": 0.0, "magnetic_order": "ferromagnetic", "kind_of_order_is_decided_in_this_method": false}, "notes_on_the_results": {"notes": ["It isn't counted as a half-metal in HSE06: the majority spin has a gap of 0.79 eV, but the Fermi level lies at or beyond its lower edge.", "The remaining notes are on the crystal's structure and ground state.", "The crystal's strongest bonds, judged by their lengths, formed layers before its relaxation, and now form a three-dimensional network.", "The magnetic order is undecided, since the lowest states are too close to rank with confidence. DFT often gives a metal weak moments that the real one lacks, so this one's may not be real."]}, "run_times": {"this_property": ["HSE06 single point with band energies, 2 runs (4 atoms, 192 k-points, bands at 5 k-points, spin-polarised): 53 s to 2.0 min each on 16 vCPUs (Intel Xeon).", "PBEsol+U single point, 3 runs (4 atoms, 50 k-points, spin-polarised): 6 to 10 s each on 4 vCPUs (Intel Xeon), summing to 23 s.", "PBEsol+U search for the lowest filling of the orbitals (4 atoms, 50 k-points, spin-polarised, light settings): 48 s on 4 vCPUs (Intel Xeon).", "PBEsol+U single point (4 atoms, 50 k-points, spin-polarised): 15 s on 4 vCPUs (Intel Xeon).", "Together these used 51 vCPU-minutes."]}}